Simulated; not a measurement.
{"formula": "MgPd4Cu", "space_group": "C2/m", "property": "Bader charges", "method": {"name": "r²SCAN, with Bader's analysis of the density", "program": "our DFT code", "known_error": "In our tests on over 100 crystals, our DFT code's and VASP's mean charges of an element differed by 0.01 e in the median, and by about 0.3 e at most, in perchlorates, where our DFT code's match a calculation with all the electrons."}, "notes": ["A Bader charge is not an oxidation state: in a salt it's usually smaller, and in an alloy it also counts how the atoms share the space.", "Our own script averages the atoms' charges, and gives any maximum of the density on a bond between two like atoms of a non-metal or metalloid to those atoms.", "Electrons between the atoms, as in an electride, count as an atom's unless the density has a maximum there."], "values": {"mean_charges_e": {"Mg": 1.6, "Pd": -0.44, "Cu": 0.15}, "mean_basin_volumes_Å3": {"Mg": 5.1, "Pd": 17.5, "Cu": 11.8}}, "structure": {"cell": {"a": 11.026, "b": 2.87, "c": 5.682, "beta": 105}, "sites": [["Mg", "2a", 0, 0, 0], ["Pd", "4i", 0.3384, 0, 0.1742], ["Pd", "4i", 0.3432, 0, 0.6666], ["Cu", "2c", 0, 0, 0.5]], "relaxed_in": "r²SCAN", "starting_structure": "a calculated one from the Alexandria database"}, "ground_state": {"method": "r²SCAN", "program": "our DFT code", "energy_above_hull_meV_per_atom": 36, "magnetic_order": "none"}, "run_times": {"this_property": ["Our DFT code, r²SCAN single point with Bader charges (6 atoms, 972 k-points): 37 s on 4 vCPUs (AMD EPYC)."]}}